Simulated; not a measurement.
{"formula": "BaNiAs2", "space_group": "Cmcm", "property": "orbital make-up of the electronic states", "method": {"name": "r²SCAN, with Löwdin's projections of the states", "program": "our DFT code", "known_error": "In our tests on 61 crystals, our DFT code and VASP agreed within 0.05 eV on a centre and 1 point on a share nine times in ten, but another choice of orbitals often changes a share by 10 to 60% of itself, and typically moves a centre by 0.1 eV, or by 0.3 for an early metal's d and 0.7 for a metal's p."}, "notes": ["Our DFT code projects the states on free atoms' orbitals, made orthogonal by Löwdin's method, and our own script averages over energy, so counts and shares are approximate.", "A shell's centre is the mean energy of the middle 80% of its filled states, over all its element's atoms, and its marks are the means around their 10% and 90% points. Its count includes its share of the bonds, so a formally empty shell has one too.", "Energies are from the Fermi level, and states are counted down to −12 eV, or −17 for Ba 5p, As 4s and As 4p. A shell may have gaps between its marks, so its centre is a mean and needn't be a level. Weight in a distant band can pull a mark far out, and the centre too.", "Densities of states are of both spins, and are converged to about 5%, except beside narrow peaks and in dips. Those at the Fermi level are averaged over about 0.1 eV, so beside a steep edge they take in its tail.", "The rest of the states lies in shells that aren't named, such as most elements' outer s, or in no orbital, as between the atoms. Most metals' empty p shells aren't projected on, so their neighbours' counts and shares take in part of that weight.", "The empty d shell of Ba is projected on for the shares, and not for the counts.", "The d shell of Ba is wide enough to take in part of the neighbours' states, so its weight at the Fermi level can be too high.", "These states are calculated without spin–orbit coupling, which would split Ba 5p."], "values": {"filled_shells": {"Ba 5p": {"electrons_per_atom": 6.0, "centre_eV": -13.21, "lower_mark_eV": -13.9, "upper_mark_eV": -11.4}, "Ni 3d": {"electrons_per_atom": 8.9, "centre_eV": -1.84, "lower_mark_eV": -3.4, "upper_mark_eV": -0.8}, "As 4s": {"electrons_per_atom": 1.8, "centre_eV": -10.88, "lower_mark_eV": -13.3, "upper_mark_eV": -6.7}, "As 4p": {"electrons_per_atom": 4.0, "centre_eV": -3.09, "lower_mark_eV": -6.5, "upper_mark_eV": -0.8}}, "states_at_the_fermi_level_per_eV_per_atom": 0.36, "mean_states_per_eV_per_atom_in_ranges_from_the_fermi_level": {"−1.5 to 0 eV": 0.85, "−0.3 to 0 eV": 0.47, "0 to 0.3 eV": 0.31, "0 to 1.5 eV": 0.39}, "shares_at_the_fermi_level_percent": {"As 4p": 45, "Ni 3d": 36, "Ba 5d": 11, "As 4s": 4, "the rest": 5}, "states_at_the_fermi_level_per_eV_per_atom_of_its_element": {"Ba 5d": 0.16, "Ni 3d": 0.52, "As 4s": 0.028, "As 4p": 0.32}}, "structure": {"cell": {"a": 4.643, "b": 16.74, "c": 4.454}, "sites": [["Ba", "4c", 0, 0.1047, 0.25], ["Ni", "4c", 0, 0.309, 0.25], ["As", "4c", 0, 0.4546, 0.25], ["As", "4c", 0, 0.7493, 0.25]], "relaxed_in": "r²SCAN", "starting_structure": "a calculated one, made by putting other elements into a structure from the Materials Project or the Crystallography Open Database and relaxing it with the learned potential PET-OMat"}, "ground_state": {"method": "r²SCAN", "program": "our DFT code", "energy_above_hull_meV_per_atom": 33, "magnetic_order": "none"}, "notes_on_the_results": {"notes": ["Within 1.5 eV of the Fermi level the density of states, per eV and atom and averaged over about 0.1 eV, is highest (1.53) at the lower end of that range. Within 1.5 eV of the Fermi level it is lowest (0.30) at +0.10 eV."]}, "run_times": {"this_property": ["Our DFT code, r²SCAN single point with density of states, 2 runs (8 atoms, 8×8×8 k-mesh, 15×15×15 k-mesh for the density of states): 35 to 38 s each on 16 vCPUs (AMD EPYC).", "Of these, the runs added for the analysis of the shells (methods run: r²SCAN) used 9.3 vCPU-minutes.", "Of these, the runs added for the analysis of the Fermi level (methods run: r²SCAN) used 10 vCPU-minutes.", "A calculation may also rest on runs that weren't added for it."]}}